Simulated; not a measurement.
{"formula": "Ag2ZnF5", "space_group": "Cc", "property": "orbital make-up of the electronic states", "method": {"name": "r²SCAN, with Löwdin's projections of the states", "program": "our DFT code", "known_error": "In our tests on 61 crystals, our DFT code and VASP agreed within 0.05 eV on a centre and 1 point on a share nine times in ten, but another choice of orbitals often changes a share by 10 to 60% of itself, and typically moves a centre by 0.1 eV, or by 0.3 for an early metal's d and 0.7 for a metal's p."}, "notes": ["Our DFT code projects the states on free atoms' orbitals, made orthogonal by Löwdin's method, and our own script averages over energy, so counts and shares are approximate.", "A shell's centre is the mean energy of the middle 80% of its filled states, over all its element's atoms, and its marks are the means around their 10% and 90% points. Its count includes its share of the bonds, so a formally empty shell has one too.", "What a shell has below the lowest energy that is counted, as in the 2s bands of N, O and F, is left out, so its count can be short.", "In our tests against measurement (in arXiv:1505.05245 and arXiv:2007.11150), r²SCAN put the d states of Zn and Cd 1.6 to 3.2 eV too high.", "Energies are from the valence-band top, and states are counted down to −12 eV, or −17 for Zn 3d. A shell may have gaps between its marks, so its centre is a mean and needn't be a level. Weight in a distant band can pull a mark far out, and the centre too.", "The shares of the highest filled and the lowest empty state are means over any states that are degenerate with them. Those within 0.3 eV can differ, since a flatter band nearby can outweigh that state.", "The rest of the states lies in shells that aren't named, such as most elements' outer s, or in no orbital, as between the atoms. Most metals' empty p shells aren't projected on, so their neighbours' counts and shares take in part of that weight.", "The remaining notes are on the crystal's structure and ground state.", "r²SCAN can choose the wrong magnetic order, or give one to a crystal that really has none."], "caution": "The crystal's structure or ground state is in some doubt; see the notes after the results.", "values": {"filled_shells": {"Ag 4d": {"electrons_per_atom": 9.6, "centre_eV": -1.88, "lower_mark_eV": -4.3, "upper_mark_eV": -0.7}, "Zn 3d": {"electrons_per_atom": 9.9, "centre_eV": -4.1, "lower_mark_eV": -5.7, "upper_mark_eV": -2.2}, "F 2p": {"electrons_per_atom": 5.7, "centre_eV": -3.82, "lower_mark_eV": -5.7, "upper_mark_eV": -1.4}}, "shares_within_0.3_eV_of_the_valence_band_top_percent": {"Ag 4d": 65, "F 2p": 30, "Zn 3d": 2, "the rest": 3}, "shares_within_0.3_eV_of_the_conduction_band_bottom_percent": {"Ag 4d": 63, "F 2p": 32, "Zn 3d": 1, "the rest": 4}, "shares_of_the_highest_filled_state_percent": {"Ag 4d": 66, "F 2p": 30, "Zn 3d": 1, "the rest": 2}, "shares_of_the_lowest_empty_state_percent": {"Ag 4d": 63, "F 2p": 30, "Zn 3d": 1, "the rest": 7}, "other_spins_edge_below_the_valence_band_top_eV": 0.19, "other_spins_edge_above_the_conduction_band_bottom_eV": 2.02, "top_and_bottom_have_opposite_spins": false}, "structure": {"cell": {"a": 11.862, "b": 5.494, "c": 7.433, "beta": 116.28}, "sites": [["Ag", "4a", 0, 0.0047, 0], ["Ag", "4a", 0.18, 0.4784, 0.8236], ["Zn", "4a", 0.3155, 0.0116, 0.1145], ["F", "4a", 0.1269, 0.1952, 0.4358], ["F", "4a", 0.1946, 0.2744, 0.0996], ["F", "4a", 0.2946, 0.131, 0.845], ["F", "4a", 0.3782, 0.3048, 0.5863], ["F", "4a", 0.4706, 0.2189, 0.2335]], "relaxed_in": "r²SCAN", "starting_structure": "a calculated one from the Alexandria database"}, "ground_state": {"method": "r²SCAN", "program": "our DFT code", "energy_above_hull_meV_per_atom": 39, "magnetic_order": "ferromagnetic", "kind_of_order_is_decided_in_this_method": false}, "notes_on_the_results": {"notes": ["The remaining notes are on the crystal's structure and ground state.", "The magnetic order is undecided, since the lowest states are too close to rank with confidence.", "Without a U, the gap in r²SCAN of a compound with moments on an open d shell can be several times too narrow."]}, "run_times": {"this_property": ["Our DFT code, r²SCAN single point with density of states (16 atoms, 180 k-points, 1,296-point k-mesh for the density of states, spin-polarised): 2.1 min on 16 vCPUs (AMD EPYC)."]}}